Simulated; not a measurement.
{"formula": "Mn3FeCr8O16", "space_group": "Cm", "property": "magnetic ordering temperature, exchange couplings and magnons", "method": {"name": "r²SCAN linear response, with a classical Monte Carlo", "program": "The DFT code and UppASD 6.0.2"}, "notes": ["These values belong to the calculated collinear order, which may well not be the real one, and another order would have others.", "The spins are turned slightly, with all the electrons free to relax, and the energy is mapped on E = −Σ J e·e over pairs of unit vectors, so a positive J favours parallel spins.", "The response leaves out the U with which the crystal was relaxed.", "The model leaves out anisotropy, which can hold a collinear order against a small gain.", "The Curie–Weiss temperature is much rougher than an ordering temperature, and can have the wrong sign where couplings compete.", "A coupling's neighbours are the number of such pairs that an atom of its first site has, on average.", "An element's sites are numbered as they come in the structure.", "The remaining notes are on the crystal's structure and ground state.", "In our tests on oxides, the gap in r²SCAN with a U missed measured ones by 0.5 eV on average, and was about as often too wide as too narrow.", "r²SCAN+U can choose the wrong magnetic order, or give one to a crystal that really has none.", "With a U, an order of the d orbitals can distort a crystal far more than it really does."], "caution": "Some of these results are doubtful; see the notes after them.", "structure": {"cell": {"a": 10.354, "b": 5.954, "c": 10.354, "beta": 109.79}, "sites": [["Mn", "2a", 0, 0, 0], ["Mn", "2a", 0.1251, 0, 0.3753], ["Mn", "2a", 0.5012, 0, 0.4999], ["Fe", "2a", 0.6261, 0, 0.8747], ["Cr", "2a", 0.0641, 0, 0.6878], ["Cr", "2a", 0.313, 0, 0.9376], ["Cr", "2a", 0.5621, 0, 0.1872], ["Cr", "2a", 0.8131, 0, 0.4374], ["Cr", "4b", 0.3117, 0.2502, 0.1865], ["Cr", "4b", 0.3146, 0.2502, 0.6883], ["O", "2a", 0.1959, 0, 0.5845], ["O", "2a", 0.2084, 0, 0.0682], ["O", "2a", 0.4195, 0, 0.808], ["O", "2a", 0.4307, 0, 0.291], ["O", "2a", 0.6922, 0, 0.0812], ["O", "2a", 0.7101, 0, 0.5694], ["O", "2a", 0.9161, 0, 0.3052], ["O", "2a", 0.9328, 0, 0.7916], ["O", "4b", 0.1947, 0.2777, 0.3049], ["O", "4b", 0.1959, 0.2253, 0.8056], ["O", "4b", 0.43, 0.2226, 0.0698], ["O", "4b", 0.4314, 0.2777, 0.5699]], "relaxed_in": "r²SCAN+U (U = 1.7 eV on Mn, 2.5 eV on Fe and 1 eV on Cr)", "starting_structure": "a guess, made by putting other elements into another crystal's structure, and relaxing or resizing it with learned potentials"}, "values": {"curie_temperature_K": null, "mean_field_temperature_K": null, "curie_weiss_temperature_K": -257, "model_keeps_the_order": false, "magnon_bandwidth_meV": null, "mean_spins_with_what_they_induce_μB": {"Mn1": 4.83, "Mn2": 4.83, "Mn3": 4.83, "Fe": 3.89, "Cr2": 2.93, "Cr4": 2.92, "Cr6": 2.92, "Cr1": 2.93, "Cr5": 2.92, "Cr3": 2.91}, "chief_couplings": [{"pair": "Cr2–Cr3", "distance_Å": 2.97, "neighbours": 1, "spins": "parallel", "J_meV": -5.0}, {"pair": "Cr2–Cr1", "distance_Å": 2.97, "neighbours": 1, "spins": "parallel", "J_meV": -8.5}, {"pair": "Cr6–Cr6", "distance_Å": 2.98, "neighbours": 1, "spins": "parallel", "J_meV": -6.2}, {"pair": "Cr6–Cr6", "distance_Å": 2.98, "neighbours": 1, "spins": "parallel", "J_meV": -4.5}, {"pair": "Cr5–Cr5", "distance_Å": 2.98, "neighbours": 2, "spins": "parallel", "J_meV": -5.9}, {"pair": "Cr2–Cr5", "distance_Å": 2.98, "neighbours": 2, "spins": "parallel", "J_meV": -4.6}, {"pair": "Cr4–Cr3", "distance_Å": 2.98, "neighbours": 1, "spins": "parallel", "J_meV": -4.7}, {"pair": "Cr6–Cr1", "distance_Å": 2.99, "neighbours": 2, "spins": "parallel", "J_meV": -4.4}, {"pair": "Cr5–Cr3", "distance_Å": 2.99, "neighbours": 2, "spins": "parallel", "J_meV": -4.5}, {"pair": "Fe–Cr6", "distance_Å": 3.48, "neighbours": 2, "spins": "opposed", "J_meV": -8.6}, {"pair": "Mn1–Cr5", "distance_Å": 3.49, "neighbours": 2, "spins": "opposed", "J_meV": -5.7}, {"pair": "Fe–Cr2", "distance_Å": 3.49, "neighbours": 2, "spins": "opposed", "J_meV": -8.8}, {"pair": "Mn3–Cr4", "distance_Å": 3.5, "neighbours": 3, "spins": "opposed", "J_meV": -5.4}, {"pair": "Mn3–Cr6", "distance_Å": 3.5, "neighbours": 4, "spins": "opposed", "J_meV": -5.3}, {"pair": "Mn2–Cr5", "distance_Å": 3.51, "neighbours": 4, "spins": "opposed", "J_meV": -5.4}, {"pair": "Fe–Cr5", "distance_Å": 3.48, "neighbours": 2, "spins": "opposed", "J_meV": -8.6}]}, "ground_state": {"method": "r²SCAN+U", "program": "dft", "energy_above_hull_meV_per_atom": 0, "magnetic_order": "ferrimagnetic"}, "notes_on_the_results": {"notes": ["In this calculation it is an insulator.", "All of one atom's couplings add up to: Mn1 +51.0, Mn2 +48.1, Mn3 +46.2, Fe +70.7, Cr2 +4.14, Cr4 +5.65, Cr6 +4.38, Cr1 +8.05, Cr5 +5.44, Cr3 +1.70 meV. In such a sum each counts as positive where it favours this order. The model fades them out between 7 and 14 Å, and each sum is of the faded ones, though the chief couplings are given whole. Couplings that aren't listed change these sums markedly. In the model, parallel spins lie 45 meV per spin above this order, with the structure held.", "Cooled in UppASD, the model ends in a spiral or canted state, 1.3 meV per spin below this order. That gain is 11.1% of the cooled state's energy. In that state the Cr5–Cr3 pairs at 2.99 Å that are parallel in this order have a mean cosine of +0.09, and the Cr6–Cr1 pairs at 2.99 Å that are parallel in this order have a mean cosine of +0.29.", "In a classical Monte Carlo (UppASD) the cooled state orders at 52 K, against 114 K in mean field. Since that state isn't the collinear order that was calculated, neither of its temperatures is given as a value. Couplings from small turns may not hold so far from the calculated order, so they suggest only that turning some spins would lower it. In a ferrimagnet the Curie–Weiss temperature describes only the susceptibility far above the transition, and says little about the transition itself.", "The response is on a k-mesh of 98 points, with a smearing of 0.05 eV.", "With the same couplings, quantum spins that all had one S would have mean-field and Curie–Weiss temperatures (S + 1)/S times as large as these classical ones. But the model's moments differ in size, and if the real spins do too, no such factor holds.", "For Cr, Mn, Fe and Ni, r²SCAN's couplings are usually too strong (judging by Alaei et al., arXiv:2504.15764). Classical spins order too low, which partly hides that in the temperature.", "The remaining notes are on the crystal's structure and ground state.", "The crystal's structure is within 0.1 Å of space group R3m.", "The crystal's relaxation began in space group R3m with 28 atoms in the primitive cell, and didn't keep that symmetry."]}, "run_times": {"this_property": ["r²SCAN single point (28 atoms, 64 k-points, spin-polarised, light settings): 47 s on 16 vCPUs (AMD EPYC).", "r²SCAN single point with exchange couplings (28 atoms, 98 k-points, spin-polarised): 40 min on 16 vCPUs (Intel Xeon).", "UppASD, classical Heisenberg Monte Carlo temperature scan with the model's ground state (12 spins and 2,868 couplings per cell, supercells of some thousands of spins): 3.6 min on 2 vCPUs (AMD EPYC).", "Together these used 11 vCPU-hours."]}}